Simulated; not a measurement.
{"formula": "Li2PdH4", "space_group": "I4/mmm", "property": "effective masses", "method": {"name": "r²SCAN without spin–orbit coupling or phonons, as the bare bands' conductivity masses, averaged over each edge's carriers at 300 K", "program": "The DFT code and BoltzTraP2 26.3.1", "known_error": "In our tests against HSE06 with spin–orbit coupling, r²SCAN's mean masses were 8% off for the electrons of 12 semiconductors and 13% off for the holes of nine, which were mostly too light."}, "notes": ["A carrier's mass is the harmonic mean over directions.", "The distance to the next band is the least at one k-point, among the states within 0.1 eV of the edge.", "Coordinates of k are in the reciprocal axes of the conventional cell.", "The remaining notes are on the crystal's structure and ground state.", "The gap in r²SCAN is typically 20 to 30% too narrow, by our tests."], "caution": "Some of these results are doubtful; see the notes after them.", "values": {"electron_mass_mₑ": 0.36, "electron_masses_by_direction_mₑ": {"in the ab plane": 0.31, "along c": 0.52}, "electron_density_of_states_mass_mₑ": 0.58, "effective_density_of_conduction_states_at_300_K_per_cm3": 1.1e+19, "conduction_bottom_at": "zone-boundary point k = (0.5, 0.5, 0.5)", "distance_to_the_next_conduction_band_eV": "over 5", "hole_mass_mₑ": 1.4, "hole_masses_by_direction_mₑ": {"in the ab plane": 5.9, "along c": 0.56}, "hole_density_of_states_mass_mₑ": 3.6, "effective_density_of_valence_states_at_300_K_per_cm3": 1.7e+20, "valence_top_at": "zone-boundary point k = (0, 0, 1)", "distance_to_the_next_valence_band_eV": 0.47}, "structure": {"cell": {"a": 4.829, "c": 5.637}, "sites": [["Li", "4d", 0, 0.5, 0.25], ["Pd", "2a", 0, 0, 0], ["H", "8h", 0.2392, 0.2392, 0]], "relaxed_in": "r²SCAN", "starting_structure": "a calculated one, made by putting other elements into a structure from the Materials Project or the Crystallography Open Database and relaxing it with the learned potential PET-OMat"}, "ground_state": {"method": "r²SCAN", "program": "dft", "energy_above_hull_meV_per_atom": 13, "magnetic_order": "none"}, "notes_on_the_results": {"notes": ["Electrons, whose edge lies at the zone-boundary point k = (0.5, 0.5, 0.5): 0.31 mₑ in the ab plane and 0.52 along c, with a harmonic mean of 0.36. Their density-of-states mass, with all bands and valleys, is 0.58 mₑ. At the edge's own wavevector, the next band lies 6.53 eV higher. Among the states within 0.1 eV of the edge, that vertical distance falls to about 5.82 eV.", "HSE06 puts the valence top near k = (0.18, 0.18, 0), so the holes' masses may differ from these.", "The remaining notes are on the crystal's structure and ground state.", "Learned potentials relaxed some other structures of this formula and put them higher, and DFT didn't calculate them, so one may still be lower."]}, "run_times": {"this_property": ["r²SCAN single point with band energies, 6 runs (7 atoms, 5×5×5 k-mesh): from 6 s (bands at 78 k-points) to 9 s (bands at 320 k-points) on 4 vCPUs (Intel Xeon), summing to 44 s.", "BoltzTraP2, band interpolation and Boltzmann transport (7 atoms, 3 bands, 710 irreducible k-points): 36 s on 4 vCPUs (AMD EPYC).", "Together these used 5.3 vCPU-minutes."]}}